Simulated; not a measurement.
{"formula": "YCuAl", "space_group": "Pnma", "property": "electric field gradients and quadrupole couplings", "method": {"name": "r²SCAN", "program": "dft", "known_error": "In our tests on 74 crystals, 83 quadrupole couplings of various elements lay typically 10% from the measured ones, and within 25% four times in five, though small ones can be far off."}, "notes": ["The gradients are for atoms at rest. Vzz is the tensor's principal value of largest size. A coupling is the size of eQVzz/h, for the isotope's tabulated quadrupole moment Q (Stone, IAEA, INDC(NDS)-0833, 2021)."], "caution": "Some of these results are doubtful; see the notes after them.", "structure": {"cell": {"a": 7.095, "b": 4.365, "c": 7.444}, "sites": [["Y", "4c", 0.0113, 0.25, 0.1984], ["Cu", "4c", 0.299, 0.25, 0.9098], ["Al", "4c", 0.1786, 0.25, 0.5815]], "relaxed_in": "r²SCAN", "starting_structure": "a calculated one from the Alexandria database"}, "values": {"sites": {"Y": {"Vzz_1e21_V_per_m2": 4.92, "asymmetry": 0.66}, "Cu": {"Vzz_1e21_V_per_m2": 1.76, "asymmetry": 1.0, "isotope": "63Cu", "quadrupole_coupling_size_MHz": 9.39, "highest_NQR_line_MHz": 5.41}, "Al": {"Vzz_1e21_V_per_m2": 1.47, "asymmetry": 0.2, "isotope": "27Al", "quadrupole_coupling_size_MHz": 5.22, "highest_NQR_line_MHz": 1.55}}}, "ground_state": {"method": "r²SCAN", "program": "dft", "energy_above_hull_meV_per_atom": 25, "magnetic_order": "none"}, "notes_on_the_results": {"notes": ["By Löwdin's projections, Cu's d orbitals hold 9.67 electrons, and dxy + dx²−y² − (dxz + dyz)/2 − dz² is −0.01, with z along the axis of Vzz. These counts move charge from anions to cations, so they compare only between sites with like neighbours, and to about 0.03 electron. A positive imbalance makes Vzz more positive, but uneven p orbitals, which aren't counted, often outweigh it.", "At Y and Al, a coarser mesh of k-points may change the gradient by up to a quarter, or by 0.04 × 10²¹ V/m² where it is small.", "Where the asymmetry is near 1, Vzz's sign and axis say little.", "The remaining notes are on the crystal's structure and ground state.", "The crystal lies 25 meV per atom above another structure of this formula, one from the Materials Project in space group P-62m."]}, "run_times": {"this_property": ["r²SCAN single point with electric field gradients, 2 runs (12 atoms): 11 s (400 k-points) and 22 s (840 k-points) on 16 vCPUs (AMD EPYC).", "r²SCAN single point (12 atoms, 400 k-points): 13 s on 16 vCPUs (AMD EPYC).", "Together these used 12 vCPU-minutes."]}}